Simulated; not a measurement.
{"formula": "NbC", "space_group": "Fm-3m", "property": "relaxed structure and ground state", "method": {"name": "PBE", "program": "VASP 6.6.1", "in_general": "The crystal is relaxed with density functional theory in VASP, a plane-wave PAW code, using PBE, a GGA functional, with spin. DFT starts from a learned potential's guess (PET-MAD or PET-OMat) where that lies near the starting structure, and from the starting structure too where the guess goes far. A few collinear magnetic orders are tried wherever a moment survives, and the relaxation keeps the starting symmetry unless such an order lowers it. All this is at 0 K, for perfectly ordered crystals, without zero-point energy, spin–orbit coupling, a Hubbard U or long-range dispersion forces. VASP gives the energies, forces and stresses, and our own optimiser moves the atoms and the cell, with the stress corrected for the finite cutoff."}, "values": {"volume_Å3_per_atom": 11.28, "density_g_per_cm3": 7.72, "formation_energy_eV_per_atom": -0.545, "band_gap_eV": 0.0, "magnetic_order": "none"}, "structure": {"cell": {"a": 4.485}, "sites": [["Nb", "4a", 0, 0, 0], ["C", "4b", 0.5, 0.5, 0.5]], "relaxed_in": "PBE", "starting_structure": "a measured one from the Crystallography Open Database", "before_relaxation": {"space_group": "Fm-3m", "cell": {"a": 4.469}, "sites": [["Nb", "4a", 0, 0, 0], ["C", "4b", 0.5, 0.5, 0.5]]}}, "measured": ["Measured at an unlisted temperature: a = 4.469 Å (Wyckoff, Crystal Structures, volume 1, 1963; COD 9008682). The relaxed volume is 1.1% larger."], "notes_on_the_results": {"notes": ["Relaxed NbC: space group Fm-3m, 2 atoms in the primitive cell, 11.28 Å³ per atom, 7.72 g/cm³", "Neighbours: Nb has 6 C at 2.24 Å and 12 Nb at 3.17 Å [NbC₆ octahedron]. C has 6 Nb at 2.24 Å.", "Formation energy: −0.545 eV per atom, from bcc Nb (space group Im-3m) and graphite (space group P6_3/mmc).", "Magnetism: no moments. No lower state came from starting with parallel spins.", "Band gap (PBE): none, so it is a metal. The density of states at the Fermi level, averaged over about 0.1 eV, is 0.37 per eV per atom."]}, "run_times": {"this_calculation": ["VASP, PBE single point, 3 runs (2 atoms, light settings): from 7 s (12×12×12 k-mesh) to 11 s (12×12×12 k-mesh, spin-polarised) on 16 vCPUs (AMD EPYC), summing to 29 s.", "The learned potential PET-OMat, finite-difference Hessian to precondition DFT's relaxation, 2 runs (2 atoms): 8 to 9 s each on 4 vCPUs (AMD EPYC).", "VASP, PBE relaxation, 2 runs (2 atoms, 2 steps): 11 s (2,000 k-points) and 20 s (17×17×17 k-mesh) on 16 vCPUs (AMD EPYC).", "VASP, PBE single point with band energies (2 atoms, 12×12×12 k-mesh, bands at 177 k-points): 11 s on 16 vCPUs (Intel Xeon).", "Together these used 20 vCPU-minutes."]}}